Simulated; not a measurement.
{"formula": "Er3NiAl3Ge2", "space_group": "P-62m", "property": "electric field gradients and quadrupole couplings", "method": {"name": "r²SCAN", "program": "our DFT code", "known_error": "In our tests on 74 crystals, 83 quadrupole couplings of various elements lay typically 10% from the measured ones, and within 25% four times in five, though small ones can be far off."}, "notes": ["The gradients are for atoms at rest. Vzz is the tensor's principal value of largest size. A coupling is the size of eQVzz/h, for the isotope's tabulated quadrupole moment Q (Stone, IAEA, INDC(NDS)-0833, 2021).", "The gradient at Ni is less sure than the known error says. In our repeats of gradients over 0.3 × 10²¹ V/m² that passed our other checks, our DFT code's and VASP's sizes differed by over a quarter at 17 of 48 sites of Ni and 12 of 44 of Ir, against 4% of all others.", "In our tests on five metals of lanthanides with 4f in the core, each relaxed in both codes, our DFT code's and VASP's gradients at atoms other than the lanthanide and Pt differed by up to a quarter, and small ones and their asymmetries by more.", "Any hyperfine field from the 4f moments of Er is left out.", "The remaining notes are on the crystal's structure and ground state.", "Er is calculated as trivalent, with its 4f electrons held in the core, so their moment and levels are left out. Its PAW file is pslibrary's, regenerated with an added f projector that was set by agreement with VASP."], "caution": "Some of these results are doubtful; see the notes after them.", "structure": {"cell": {"a": 6.851, "c": 4.128}, "sites": [["Er", "3f", 0.4034, 0, 0], ["Ni", "1a", 0, 0, 0], ["Al", "3g", 0.7718, 0, 0.5], ["Ge", "2d", "1/3", "2/3", 0.5]], "relaxed_in": "r²SCAN", "starting_structure": "a measured one from the Crystallography Open Database"}, "values": {"sites": {"Er": {"Vzz_1e21_V_per_m2": null}, "Ni": {"Vzz_1e21_V_per_m2": 1.55, "asymmetry": 0.0, "isotope": "61Ni", "quadrupole_coupling_size_MHz": 6.06, "highest_NQR_line_MHz": 3.03}, "Al": {"Vzz_1e21_V_per_m2": -1.69, "asymmetry": 0.23, "Vzz_axis": "along c", "isotope": "27Al", "quadrupole_coupling_size_MHz": 5.99, "highest_NQR_line_MHz": 1.78}, "Ge": {"Vzz_1e21_V_per_m2": -9.77, "asymmetry": 0.0, "isotope": "73Ge", "quadrupole_coupling_size_MHz": 46.3, "highest_NQR_line_MHz": 7.72}}}, "ground_state": {"method": "r²SCAN", "program": "our DFT code", "energy_above_hull_meV_per_atom": 0, "magnetic_order_without_4f_moments": "none"}, "notes_on_the_results": {"notes": ["In 10²¹ V/m², Vzz comes out as −2.26 (asymmetry 0.07) at Er. That isn't given as a value, since the 4f electrons are frozen as a round shell, which leaves out their own gradient.", "By Löwdin's projections, Al's p orbital along the axis of Vzz holds 0.91 electrons, and the two across it 0.71 each on average. These counts move charge from anions to cations, so they compare only between sites with like neighbours, and to about 0.03 electron. In our tests an imbalance of under 0.2 electron followed the gradient poorly.", "At Ni and Ge, a coarser mesh of k-points may change the gradient by up to a quarter, or by 0.04 × 10²¹ V/m² where it is small."]}, "run_times": {"this_property": ["Our DFT code, r²SCAN single point with electric field gradients (9 atoms, 2,880 k-points): 20 s on 16 vCPUs (AMD EPYC).", "Our DFT code, r²SCAN single point with electric field gradients (9 atoms, 1,600 k-points): 42 s on 4 vCPUs (AMD EPYC).", "Our DFT code, r²SCAN single point (9 atoms, 768 k-points): 35 s on 4 vCPUs (AMD EPYC).", "Together these used 10 vCPU-minutes."]}}